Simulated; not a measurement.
{"formula": "CrMn2Pt", "space_group": "P4/mmm", "property": "magnetocrystalline anisotropy and orbital moments", "method": {"name": "r²SCAN with spin–orbit coupling, in the projected form, by second variation, summed by tetrahedra, without the spins' canting", "program": "dft", "known_error": "On 20 ferromagnetic metals in our tests, given their measured structures and orders, it had the measured easy direction for 16 and the anisotropy constant within a factor of two for 10, but another order can reverse its sign. r²SCAN has no unique form for spins that can tilt. On 60 random magnets with small cells, in the DFT code but with smearing, older PAW data and coarser k-meshes, the spin–orbit part in its multicollinear form, which we trust less, differed from the projected form's by a median of 21%, and had the other sign for 6."}, "notes": ["In the calculated order, spins are opposed in all of the Cr–Mn pairs at 2.70 Å and in none of the Mn–Mn pairs at 2.79 Å. The real crystal's pattern can be another.", "The anisotropy field is 2K/M, the magnetic hardness is √(K/μ₀M²), and the bound on the energy product is for a coercivity as large as that field.", "With so heavy an element, second variation can be a third off a self-consistent result.", "The anisotropy is for 0 K, and includes the dipolar energy. We haven't tested the orbital moments against measurements.", "The remaining notes are on the crystal's structure and ground state.", "r²SCAN can give a metal moments that are too large, or that the real one lacks, and can choose the wrong order.", "r²SCAN's large moments on Mn made several metals' volumes over 5% too large in our tests."], "values": {"anisotropy_constant_MJ_per_m3": 12.4, "anisotropy_energy_meV_per_magnetic_atom": 1.5, "easy_axis": "c", "direction_is_clear_of_the_k_point_error": true, "anisotropy_field_T": 38, "magnetic_hardness_parameter": 4.87, "bound_on_the_energy_product_kJ_per_m3": 131, "spin_magnetisation_T": 0.81, "orbital_moments_μB": {"spins along c": {"Cr": 0.007, "Mn": 0.02, "Pt": 0.057}, "spins along a": {"Cr": -0.001, "Mn": 0.02, "Pt": 0.034}}}, "structure": {"cell": {"a": 3.944, "c": 3.697}, "sites": [["Cr", "1a", 0, 0, 0], ["Mn", "2e", 0, 0.5, 0.5], ["Pt", "1c", 0.5, 0.5, 0]], "relaxed_in": "r²SCAN", "starting_structure": "a calculated one from the Alexandria database"}, "ground_state": {"method": "r²SCAN", "program": "dft", "energy_above_hull_meV_per_atom": 0, "magnetic_order": "ferrimagnetic"}, "notes_on_the_results": {"notes": ["Spin–orbit coupling is added to the collinear state by second variation. In r²SCAN the spin moments within atomic spheres are Cr −3.37, Mn 3.74, Pt 0.16 μB. The magnetic atoms are taken to be those of Cr and Mn.", "The easy axis is c. Spins at right angles to it, along a, cost 1.49 meV per magnetic atom more, so K = 12.41 MJ/m³, to within about 0.29 from the k-points and how they are summed.", "In meV per magnetic atom, the energy along a less that along c is made of +1.55 from spin–orbit coupling in second variation with smearing, +0.02 from removing the smearing and −0.09 from the dipolar fields between the atoms (without a sample's shape). Half the change in each element's spin–orbit energy is Cr +0.00, Mn −0.04, Pt +1.49. That splits what two elements cause together equally between them, and would add up to the first part if second order were exact.", "Orbital moments are means over a site's atoms, projected on orthogonalised (Löwdin) atomic orbitals, in second variation, and positive where parallel to the atom's spin.", "The dipolar part is summed over the spin density of the run without spin–orbit coupling. It leaves out each atom's field on itself, taking an atom to be all the points that lie nearest to it.", "In its projected form, r²SCAN sees the spin density only along the direction that is being tested, so a tilt of the spins away from that direction has no exchange field. Symmetry lets the spins cant when they lie along some of these directions. The projected form leaves out the energy of that canting, which can exceed the whole anisotropy, and reverse its sign.", "The finest k-mesh has 5,488 points. The directions' energies are summed on it by tetrahedra, which have no smearing but converge more slowly with the k-mesh. The density, the spin and orbital moments and the elements' shares have a Gaussian smearing of 0.1 eV. The PAW data and the cutoff, of 627 eV, are the defaults of the DFT code."]}, "run_times": {"this_property": ["r²SCAN single point (4 atoms, 686 k-points, spin-polarised): 9 s on 4 vCPUs (Intel Xeon).", "NumPy and SciPy, dipolar sum over the spin density: 1 s on 4 vCPUs (Intel Xeon).", "r²SCAN single point with force-theorem magnetic anisotropy, continued from the converged state (4 atoms, 686 k-points, 5,488-point k-mesh for the non-self-consistent bands, spin-polarised): 62 s on 4 vCPUs (Intel Xeon).", "Together these used 4.8 vCPU-minutes."]}}